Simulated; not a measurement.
{"formula": "MgZn2Fe3O8", "space_group": "R-3m", "property": "altermagnetism and spin splitting", "method": {"name": "r²SCAN+U (U = 2.5 eV on Fe)", "program": "dft", "known_error": "Its classing of a given order agreed with a second analysis for all 137 antiferromagnets in our tests, so it is as sure as the calculated order and structure."}, "notes": ["The remaining notes are on the crystal's structure and ground state.", "r²SCAN+U can choose the wrong magnetic order, or give one to a crystal that really has none."], "caution": "The crystal's structure or ground state is in some doubt; see the notes after the results.", "structure": {"cell": {"a": 5.941, "c": 14.58}, "sites": [["Mg", "3a", 0, 0, 0], ["Zn", "6c", 0, 0, 0.3797], ["Fe", "9d", 0.5, 0, 0.5], ["O", "6c", 0, 0, 0.2429], ["O", "18h", 0.1534, 0.8466, 0.0907]], "relaxed_in": "r²SCAN+U (U = 2.5 eV on Fe)", "starting_structure": "a guess, made by putting other elements into another crystal's structure, and relaxing or resizing it with learned potentials"}, "values": {"is_altermagnet": false, "largest_spin_moment_within_a_sphere_μB": 3.88}, "ground_state": {"method": "r²SCAN+U", "program": "dft", "energy_above_hull_meV_per_atom": 26, "magnetic_order": "antiferromagnetic"}, "notes_on_the_results": {"notes": ["In the calculated order, spins are parallel out to 2.97 Å, and opposed in half of the Fe–Fe pairs at 5.15 Å and in half at 5.95 Å. The real crystal's pattern can be another.", "It isn't an altermagnet, since a translation takes one spin's atoms to the other's, which makes the two spins' bands the same at every k-point. None of the orders that were searched is one.", "The remaining notes are on the crystal's structure and ground state.", "The ground state's Fermi level lies about 0.2 eV below a gap of about 1.5 eV, with 2 holes between them for every 28 atoms.", "The crystal comes out as a metal with its U, which suits insulators: a U favours moments, and an order of charges or orbitals that would open a gap can be missed."]}}